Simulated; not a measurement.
{"formula": "Ag3AsS4", "space_group": "I-42m", "property": "vacancy", "of": {"defect": "S vacancy", "charge": 0}, "method": {"name": "r²SCAN supercell, relaxed in a fixed cell", "program": "dft", "known_error": "In 25 pure metals the vacancy's energy was 0.3 eV from the measured one on average and up to 1.1 eV off, and five vacancies other than O's in compounds with a gap were 0.2 to 1.1 eV too low; no alloy or metallic compound was checked, and of magnetic compounds only two oxides, whose O vacancies were 0.3 and 0.9 eV too high."}, "notes": ["It is in a supercell of 64 atoms that repeats every 11.5 Å.", "Only the neutral defect was calculated, though in a crystal with a gap a charged one may cost less.", "The remaining notes are on the crystal's structure and ground state.", "r²SCAN puts Cu's and Ag's filled d levels too high, so such a compound's gap is typically 0.6 to 1.1 eV too narrow, and can close."], "caution": "Some of these results are doubtful; see the notes after them.", "structure": {"cell": {"a": 5.726, "c": 11.098}, "sites": [["Ag", "2a", 0, 0, 0], ["Ag", "4d", 0, 0.5, 0.25], ["As", "2b", 0, 0, 0.5], ["S", "8i", 0.222, 0.222, 0.3851]], "relaxed_in": "r²SCAN", "starting_structure": "a calculated one from the Open Quantum Materials Database"}, "values": {"formation_energy_with_its_atom_put_in_its_element_eV": 0.65, "the_same_with_no_atom_moved_eV": 1.44, "element_as": "orthorhombic S₈ (space group Fddd)", "change_of_net_moment_muB": 0.0}, "ground_state": {"method": "r²SCAN", "program": "dft", "energy_above_hull_meV_per_atom": 10, "magnetic_order": "none"}, "notes_on_the_results": {"notes": ["Relaxing moves the nearest atoms: 1 As by 0.23 Å inwards; 3 Ag by 0.73 Å outwards on average. The distances that shorten by 0.4 Å or more, to under 3.6 Å, are 4 Ag–Ag from 3.99 to 3.26 Å and 2 Ag–Ag from 4.05 to 3.41 Å.", "The crystal's gap in r²SCAN is 0.77 eV, and the vacancy leaves no level deep in it, and no free electrons or holes. Its filled levels lie in the valence band or near it, so any electrons that it frees lie that low, which doesn't rule out a deep donor.", "A learned potential (PET-OMat) gave DFT its first guess. It also pushed the atoms around this vacancy to look for other minima, and the lowest that it reached in that way led DFT to a higher form. From the undistorted crystal, DFT reached the same energy. Also relaxed: the same site from a pushed guess, 0.23 eV higher (its largest move is S's 1.32 Å and its shortest new contact is Ag–Ag at 2.99 Å).", "The crystal lies above a mixture that has elemental S, so S's chemical potential in it may be above the element's, which would raise the energy by as much.", "The remaining notes are on the crystal's structure and ground state.", "The crystal lies 10 meV per atom above another structure of this formula, a measured one (COD 1509825) in space group Pmn2_1."]}, "run_times": {"this_property": ["The learned potential PET-OMat, relaxations of a supercell with a vacancy (63 atoms, 1 defect position): 42 s on 16 vCPUs (AMD EPYC).", "r²SCAN relaxation in a fixed cell, 4 runs (9 k-points): from 32 s (63 atoms, 7 steps) to 2.9 min (63 atoms, 13 steps) on 16 vCPUs, summing to 6.3 min.", "r²SCAN single point, 9 runs: from 13 s (63 atoms, 9 k-points) to 2.2 min (63 atoms, 9 k-points, spin-polarised) on 16 vCPUs, summing to 11 min.", "r²SCAN single point (8 atoms, 72 k-points): 9 s on 4 vCPUs (Intel Xeon).", "Together these used 4.9 vCPU-hours.", "Its runs, timed or not, include those on the perfect crystal, but not any shared ones behind its element's energy."]}}